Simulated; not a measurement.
{"formula": "LuNiPb", "space_group": "P-62m", "property": "optical response and colour of a metal", "method": {"name": "r²SCAN", "program": "dft", "known_error": "In our tests on 21 metals, its reflectance near 633 nm missed the measured one by 4 percentage points in the median, but by 19 to 28 in copper, TiN and AuAl₂, and in an earlier test by 38 in VN."}, "notes": ["The spectrum is that of independent particles, without local fields or spin–orbit coupling. The free electrons' damping isn't calculated, but taken as 0.1 eV. The transitions between bands are smeared by 0.1 eV, and their lifetimes, which would smooth peaks and dips, are left out.", "A reflectance is a flat surface's at normal incidence, and the colour is that of its mirror reflection in daylight. They and ε are means over polarisations. The film is free-standing and has that mean ε, and the sunlight is AM1.5G. The sphere is far smaller than the wavelength, and a value for a range is a mean over photon energy. The dip is the lowest clear local minimum from 390 to 750 nm, and its place is only rough.", "The lowest plasmon is taken as the first energy at which ε₁ rises through zero with an ε₂ under 2, or under 5 if that zero is sharp. The strongest peak of energy loss can lie far higher. Over 8 eV ε₁ often grazes zero, so the plasmon can be many eV wide, and another zero could have counted. Its energy hasn't been tested against measurement."], "caution": "The crystal's structure or ground state is in some doubt; see the notes after the results.", "structure": {"cell": {"a": 7.447, "c": 3.705}, "sites": [["Lu", "3f", 0.3984, 0, 0], ["Ni", "1a", 0, 0, 0], ["Ni", "2d", "1/3", "2/3", 0.5], ["Pb", "3g", 0.7312, 0, 0.5]], "relaxed_in": "r²SCAN", "starting_structure": "a calculated one from the Materials Project"}, "values": {"unscreened_plasma_energy_of_free_electrons_eV": 3.25, "least_unscreened_plasma_energy_over_polarisations_eV": 1.7, "polarisation_of_plasmon_and_onset": "along c", "lowest_plasmon_eV": 13.99, "interband_onset_eV": null, "reflectance_percent": {"450 nm": 51, "550 nm": 47, "633 nm": 56, "650 nm": 58}, "permittivity_at_633_nm": {"ε1": 0.76, "ε2": 21}, "dip_in_reflectance": {"wavelength_nm": 510, "reflectance_percent": 46}, "interband_ε2": {"0.5 eV": 13, "0.75 eV": 10, "1 eV": 45, "1.25 eV": 29, "1.5 eV": 28, "2 eV": 20, "3 eV": 22, "5 eV": 7.9}, "colour_CIELAB": {"L*": 75, "a*": 7, "b*": -1, "C*": 7}, "sunlight_absorbed_by_an_opaque_piece_percent": 43, "daylight_through_a_10_nm_film_percent": 25, "width_of_hyperbolic_range_eV": 0.09, "absorption_of_a_small_sphere_in_water_um2_per_um3": {"400 to 700 nm": 12, "700 to 1350 nm": 3.1}, "mean_interband_ε2_from_800_to_2500_nm": 26}, "ground_state": {"method": "r²SCAN", "program": "dft", "energy_above_hull_meV_per_atom": 5, "magnetic_order": "none"}, "notes_on_the_results": {"notes": ["The free electrons' plasma energy is 3.25 eV (1.7 across c and 5.1 along c). The plasmon is given for light polarised along c, where the crystal conducts best. That polarisation's ε₁ first rises through zero at 0.69 eV, but with an ε₂ of 12 that is too damped to count as a plasmon. The lowest zero that is sharp, or has little loss, is the plasmon at 13.99 eV.", "Up to 8 eV, the mean ε₂ of the transitions between bands has local peaks of 46 at 1.0 eV and 23 at 2.9 eV. For light polarised along c, the ε₂ of the transitions between bands is already over 1 at 0.3 eV, the lowest energy that is looked at, so no onset is given. A clear window, in which it stays under 1 just above the plasmon, is looked for only where the plasmon lies under 5 eV.", "At 633 nm, by axis, ε is 3.5 + 27i across c and −4.7 + 11i along c.", "The absorption of a small sphere of it in water has no strong, clear peak between 0.5 and 5 eV, but rises to 69 μm² per μm³ by 5 eV. The sphere's plasmon needs ε₁ near −3.5 and a small ε₂.", "From 0.55 eV to 0.64 eV the crystal is hyperbolic: ε₁ is negative for one polarisation and positive for another, and in both larger in size than ε₂. The loss matters least at 0.61 eV, where ε is 20 + 12i across c and −24 + 14i along c. Its lower end is set by the positive ε₁, and just beyond it ε is 16 + 17i across c. Its upper end is set by the negative ε₁, and just beyond it ε is −11 + 12i along c.", "The remaining notes are on the crystal's structure and ground state.", "The crystal lies 5 meV per atom above another structure of this formula, one from our own calculations in space group F-43m."]}, "run_times": {"this_property": ["r²SCAN single point with independent-particle optics (9 atoms, 432 k-points, 82 empty bands): 88 min on 4 vCPUs (AMD EPYC)."]}}